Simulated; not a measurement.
{"formula": "C6H18Cl4P2W", "space_group": "P2_1/c", "property": "relaxed structure and formation energy", "method": {"name": "r²SCAN+rVV10", "program": "dft", "known_error": "On molecular and organic crystals with hydrogen in our tests, none with a Hubbard U, it put 14 formation energies 0.1 eV per atom below their measured enthalpies, and made volumes 5% too small, on average. Its competing phases and elements may have used any of our builds. Put on one zero, their energies agreed within 0.13 meV per atom in nine of ten, but about one magnetic run in fifty ended in another state."}, "notes": ["The values with spin–orbit coupling rest on a further run, with no atom moved and the spins started along c. All the others leave it out.", "The hull is built from a list of measured and predicted phases of these elements, in the same method. Most of those were relaxed by a learned potential and then loosely by DFT, which in a few left the potential's cell as it was.", "Without a U, a chloride of W may be bound much too strongly: in our one test, r²SCAN+rVV10 made the formation energy of WCl₅ 25% more negative than its measured enthalpy (NIST-JANAF tables).", "In our tests the cohesive energies of 22 transition metals missed by 0.4 eV per atom on average, and a compound carries its elements' errors in proportion.", "The formation energy leaves out zero-point energy, which matters with so much hydrogen.", "The cohesive energy is relative to free atoms, and not to free molecules.", "The groups are judged by their atoms' distances, and leave out bonds to metals.", "A label such as C1 counts that element's sites, in the structure's order.", "Our list of phases has no other structure of this formula, so none was compared.", "Without a U, the gap in r²SCAN+rVV10 of a compound with moments on an open d shell can be several times too narrow.", "The magnetic orders were compared without spin–orbit coupling, which is strong on W, and can change which is lowest.", "r²SCAN+rVV10 can choose the wrong magnetic order, or give one to a crystal that really has none."], "caution": "Some of these results are doubtful; see the notes after them.", "values": {"formation_energy_eV_per_atom": -0.396, "energy_above_hull_meV_per_atom": 5, "cohesive_energy_eV_per_atom": 3.91, "band_gap_eV": 1.0, "gap_is_direct": false, "least_direct_gap_eV": 1.02, "density_g_per_cm3": 2.22, "volume_Å3_per_atom": 11.51, "magnetic_order": "antiferromagnetic", "kind_of_order_is_decided_in_this_method": false, "net_moment_μB_per_formula_unit": 0.0, "formation_energy_with_spin_orbit_eV_per_atom": -0.395, "band_gap_with_spin_orbit_eV": 0.96, "covalent_groups_of_non_metals_per_formula_unit": {"C3H9P": 2}, "dimensions_of_bonding": 0, "is_polar": false, "nearest_neighbours_Å": {"C–H": 1.09, "C–P": 1.81, "W–Cl": 2.35}, "neighbours": {"W": "4 Cl (2 at 2.35 and 2 at 2.36 Å) and 2 P at 2.53 Å [WCl₄P₂ octahedron]", "C1, C2 and C3": "3 H at 1.09 Å and 1 P at 1.81 to 1.82 Å", "P": "3 C (2 at 1.81 and 1 at 1.82 Å) and 1 W at 2.53 Å", "H1, H2, H3, H4, H5, H6, H7, H8 and H9": "1 C at 1.09 Å", "Cl1 and Cl2": "1 W at 2.35 to 2.36 Å"}, "lowest_mixture_of_other_formulas": [{"formula": "C4H12PCl", "space_group": "P6_3mc", "share_of_atoms": 0.871, "formation_energy_eV_per_atom": -0.318, "structure_is_by_analogy": true}, {"formula": "W6PCl17", "space_group": "Imm2", "share_of_atoms": 0.077, "formation_energy_eV_per_atom": -1.043, "structure_is_from": "the Materials Project"}, {"formula": "WCl4", "space_group": "C2/m", "share_of_atoms": 0.032, "formation_energy_eV_per_atom": -1.113, "structure_is_from": "the Materials Project"}, {"formula": "WP2", "space_group": "Cmc2_1", "share_of_atoms": 0.019, "formation_energy_eV_per_atom": -0.423, "structure_is_from": "the Materials Project"}], "energy_above_that_mixture_meV_per_atom": 5}, "measured": ["Measured at 100 K: a = 6.535 Å, b = 8.461 Å, c = 13.326 Å and β = 99.72° (Jayarathne et al., Dalton Transactions, 2010; COD 7026526). The relaxed volume is 1.8% smaller. In the measured cell, the relaxed fractional coordinates put every atom but H within 0.10 Å of its measured place, and every H within 0.23 Å. A measured place of H is often rough, above all where it was found with X-rays, which hardly see H and put it too near the atom that it is bonded to.", "Measured: volume 11.71 Å³/atom (100 K, diffraction)."], "structure": {"cell": {"a": 6.482, "b": 8.49, "c": 13.155, "beta": 99.74}, "sites": [["W", "2a", 0, 0, 0], ["C", "4e", 0.0041, 0.1269, 0.6356], ["C", "4e", 0.3228, 0.1634, 0.2337], ["C", "4e", 0.374, 0.1705, 0.548], ["P", "4e", 0.1844, 0.2218, 0.1079], ["H", "4e", 0.0885, 0.5875, 0.9369], ["H", "4e", 0.1004, 0.6762, 0.8157], ["H", "4e", 0.0902, 0.028, 0.6753], ["H", "4e", 0.2093, 0.1139, 0.2774], ["H", "4e", 0.2983, 0.1305, 0.472], ["H", "4e", 0.4, 0.2641, 0.2755], ["H", "4e", 0.4323, 0.0688, 0.5952], ["H", "4e", 0.4381, 0.0736, 0.2243], ["H", "4e", 0.5035, 0.2476, 0.5379], ["Cl", "4e", 0.1853, 0.6947, 0.6068], ["Cl", "4e", 0.2566, 0.5034, 0.3936]], "relaxed_in": "r²SCAN+rVV10", "before_relaxation": {"source": "a measured one from the Crystallography Open Database", "space_group": "P2_1/c", "cell": {"a": 6.535, "b": 8.461, "c": 13.326, "beta": 99.72}, "sites": [["W", "2a", 0, 0, 0], ["C", "4e", 0.0088, 0.1325, 0.6419], ["C", "4e", 0.3316, 0.1562, 0.2315], ["C", "4e", 0.3717, 0.1715, 0.5491], ["P", "4e", 0.1873, 0.2187, 0.1099], ["H", "4e", 0.0758, 0.5923, 0.9207], ["H", "4e", 0.0818, 0.6795, 0.8147], ["H", "4e", 0.0876, 0.0452, 0.6782], ["H", "4e", 0.2374, 0.1044, 0.2712], ["H", "4e", 0.3007, 0.1279, 0.4844], ["H", "4e", 0.3952, 0.2485, 0.2688], ["H", "4e", 0.4308, 0.0851, 0.5938], ["H", "4e", 0.4404, 0.0817, 0.2203], ["H", "4e", 0.4832, 0.2423, 0.5363], ["Cl", "4e", 0.1807, 0.6997, 0.6022], ["Cl", "4e", 0.2509, 0.5012, 0.3965]]}}, "notes_on_the_results": {"notes": ["DFT reaches this structure both by itself and after a learned potential has taken the relaxation's first steps. No distortion of lower symmetry was looked for, except any that an order of spins or orbitals brings, so the crystal may be unstable against one.", "The lowest orders that were compared lie within 1 meV per magnetic atom of each other, so in this method the crystal would order only below about 10 K, if at all, unless other pairs of spins couple more strongly.", "The strongest bonds, judged by their lengths, form separate WC₆P₂H₁₈Cl₄ groups, and the shortest contact between those is H–H at 2.30 Å. Between atoms other than H it is C–Cl at 3.64 Å.", "The formation energy is relative to bcc W, graphite, black P (measured enthalpies usually start from red P or else from white P, which lies higher), H₂ molecules and Cl₂ molecules.", "The relaxed crystal is itself among the listed phases, and the Materials Project or the COD lists a sample in its space group.", "The magnetic order is undecided, since the lowest states are too close to rank with confidence.", "The band gap is indirect, from the zone-boundary point k = (0.5, 0, −0.5) to Γ. The least direct gap lies at Γ. Here k is in the reciprocal axes of the conventional cell."]}, "run_times": {"relaxation_and_ground_state": ["The learned potential PET-MAD, first guess at the structure, which DFT may not use (62 atoms): 51 s on 4 vCPUs (AMD EPYC).", "r²SCAN+rVV10 single point, 13 runs: from 10 s (62 atoms, 24 k-points, light settings) to 67 s (62 atoms, 96 k-points, spin-polarised) on 16 vCPUs (Intel Xeon), summing to 6.7 min.", "r²SCAN+rVV10 relaxation, 5 runs (62 atoms, spin-polarised): from 22 s (30 k-points, 2 steps) to 62 s (60 k-points, 2 steps) on 16 vCPUs (Intel Xeon), summing to 4.0 min.", "r²SCAN+rVV10 single point with band energies, 3 runs (62 atoms, spin-polarised): from 21 s (12 k-points, bands at 14 k-points) to 2.4 min (60 k-points, bands at 87 k-points) on 16 vCPUs (Intel Xeon), summing to 4.6 min.", "r²SCAN+rVV10+SOC single point with band energies (62 atoms, 12 k-points, bands at 14 k-points): 43 s on 16 vCPUs (Intel Xeon).", "Together these used 4.3 vCPU-hours."]}}